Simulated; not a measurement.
{"formula": "Cu2ZrTeS2", "space_group": "C2/m", "property": "Seebeck coefficient against doping and temperature", "of": {"carriers": "holes"}, "method": {"name": "Boltzmann equation at a constant relaxation time, on r²SCAN's bands with spin–orbit coupling", "program": "The DFT code and BoltzTraP2 26.3.1", "known_error": "In our tests on 18 doped crystals with gaps under 1 eV in r²SCAN, it missed 76 measured coefficients by 24 μV/K in the median, and nine in ten by under 100. Our checks add no k-points between the lines that a note describes, so a value can occasionally be off by several times what they show, above all where many bands cross near an edge, as in a supercell."}, "notes": ["The undoped values hang on the gap, and the coefficient above all on the assumption that electrons and holes have the same relaxation time.", "Each mass is that of one parabolic band with as many holes and the same conductivity or Seebeck coefficient. Those are of the holes alone, and count the undoped crystal's own among them.", "While one sign of carrier conducts, the coefficient depends on how the relaxation time changes with energy, and not on its length. The second set of values has scattering in proportion to the density of states, which in doped crystals missed measurements by more, nearly always falling short, and sometimes had the wrong sign.", "The highest power factor is sought among the dopings of 10¹⁷ to 10²¹ per cm³ that give the coefficient the carriers' own sign, and leave the Fermi level within 0.5 eV of the gap.", "Doping only moves the Fermi level in the static crystal's bands, which is crude at 10²¹ per cm³. Phonon drag and polarons are left out, and whether the crystal can be so doped or so heated isn't calculated.", "The remaining notes are on the crystal's structure and ground state.", "r²SCAN puts Cu's and Ag's filled d levels too high, so such a compound's gap is typically 0.6 to 1.1 eV too narrow, and can close."], "caution": "Some of these results are doubtful; see the notes after them.", "structure": {"cell": {"a": 19.519, "b": 3.905, "c": 7.324, "beta": 102.48}, "sites": [["Cu", "4i", 0.0468, 0, 0.163], ["Cu", "4i", 0.2902, 0, 0.5782], ["Zr", "4i", 0.3624, 0, 0.9624], ["Te", "4i", 0.2528, 0, 0.2208], ["S", "4i", 0.0747, 0, 0.8597], ["S", "4i", 0.4104, 0, 0.6835]], "relaxed_in": "r²SCAN", "starting_structure": "a calculated one from the Open Quantum Materials Database"}, "values": {"net_doping_per_cm3": [1e+18, 1e+19, 1e+20, 1e+21], "seebeck_coefficient_microvolt_per_K": {"300 K": [422, 237, 66, null], "600 K": [178, 257, 114, null], "900 K": [122, 158, 143, null]}, "seebeck_coefficient_with_scattering_by_density_of_states_microvolt_per_K": {"300 K": [382, 200, 53, null], "600 K": [249, 249, 93, null], "900 K": [194, 198, 116, null]}, "seebeck_coefficient_by_axis_microvolt_per_K": {"best conducting": {"300 K": [425, 238, 66, null], "600 K": [194, 260, 113, null], "900 K": [130, 163, 139, null]}, "second": {"300 K": [423, 235, 69, null], "600 K": [254, 276, 121, null], "900 K": [203, 219, 161, null]}, "third": {"300 K": [340, 206, 60, null], "600 K": [-265, 4, 112, null], "900 K": [-231, -187, null, null]}}, "conductivity_over_relaxation_time_1e18_per_ohm_m_s": {"300 K": [0.1, 1.0, 9.3, null], "600 K": [0.56, 1.1, 8.6, null], "900 K": [2.0, 2.3, 8.0, null]}, "conductivity_over_relaxation_time_by_axis_1e18_per_ohm_m_s": {"best conducting": {"300 K": [0.24, 2.4, 23, null], "600 K": [1.3, 2.7, 21, null], "900 K": [4.7, 5.4, 19, null]}, "second": {"300 K": [0.055, 0.54, 5.0, null], "600 K": [0.27, 0.59, 4.7, null], "900 K": [0.97, 1.2, 4.6, null]}, "third": {"300 K": [0.0069, 0.061, 0.4, null], "600 K": [0.093, 0.081, 0.39, null], "900 K": [0.33, 0.29, 0.41, null]}}, "undoped_seebeck_coefficient_microvolt_per_K": {"300 K": 245, "600 K": 149, "900 K": 116}, "undoped_seebeck_coefficient_with_scattering_by_density_of_states_microvolt_per_K": {"300 K": 352, "600 K": 238, "900 K": 192}, "undoped_seebeck_coefficient_by_axis_microvolt_per_K": {"best conducting": {"300 K": 281, "600 K": 167, "900 K": 125}, "second": {"300 K": 359, "600 K": 237, "900 K": 200}, "third": {"300 K": -393, "600 K": -288, "900 K": -235}}, "undoped_conductivity_over_relaxation_time_1e18_per_ohm_m_s": {"300 K": 0.017, "600 K": 0.52, "900 K": 2.0}, "undoped_conductivity_over_relaxation_time_by_axis_1e18_per_ohm_m_s": {"best conducting": {"300 K": 0.039, "600 K": 1.2, "900 K": 4.6}, "second": {"300 K": 0.0081, "600 K": 0.25, "900 K": 0.96}, "third": {"300 K": 0.0036, "600 K": 0.1, "900 K": 0.34}}, "undoped_carriers_of_each_sign_per_cm3": {"300 K": 1.2e+17, "600 K": 4e+18, "900 K": 1.7e+19}, "fermi_level_below_the_valence_band_top_eV": {"300 K": [-0.06, 0.0, 0.12, null], "600 K": [-0.1, -0.05, 0.11, null], "900 K": [-0.09, -0.07, 0.09, null]}, "conductivity_mass_in_electron_masses": {"300 K": [0.28, 0.28, 0.3, null], "600 K": [0.3, 0.3, 0.33, null], "900 K": [0.33, 0.34, 0.36, null]}, "seebeck_mass_in_electron_masses": {"300 K": [0.61, 0.61, 0.49, null], "600 K": [0.53, 0.53, 0.46, null], "900 K": [0.47, 0.47, 0.43, null]}, "highest_power_factor_over_relaxation_time_1e10_W_per_m_K2_s": {"300 K": 6.7, "600 K": 13, "900 K": 16}, "doping_at_that_power_factor_per_cm3": {"300 K": 3e+19, "600 K": 5e+19, "900 K": 9e+19}, "seebeck_coefficient_at_that_power_factor_microvolt_per_K": {"300 K": 155, "600 K": 164, "900 K": 148}, "gap_of_these_bands_eV": 0.25}, "ground_state": {"method": "r²SCAN", "program": "dft", "energy_above_hull_meV_per_atom": 52, "magnetic_order": "none"}, "notes_on_the_results": {"notes": ["The undoped crystal's own electrons and holes change the coefficient by 10 μV/K or more up to 10¹⁹ per cm³ at 600 K and up to 10¹⁹ at 900 K, and the second set's often at heavier doping and lower temperature too. Those values hang on the gap, and on giving electrons and holes the same relaxation time. r²SCAN usually makes a gap too narrow. HSE06 gives these bands a gap of 0.65 eV.", "The bands have a gap of 0.25 eV, against a gap of 0.29 eV without spin–orbit coupling.", "Within 0.3 eV of their top, the valence bands have maxima at Γ (one valley).", "The sums count the calculated bands' states within 1.2 eV of the band edges, with BoltzTraP2's limit on the Fermi function's argument (fd._FD_XMAX) set to 60. For the second set, our script finds the mean squared velocity at each energy in bins of 0.005 meV, on up to eight randomly shifted k-meshes.", "BoltzTraP2 interpolated the bands from 2,625 k-points that symmetry leaves distinct, and misses further points near the edges by about 1 meV. The crystal's lattice planes lie up to 9.5 Å apart, so each k-point near a band edge was put on a line of 16 across the zone, at right angles to those planes. As a check, the sums were repeated with lines of half as many, and with a Fourier series that is smoother from one line to the next, and on a coarser mesh of the interpolated bands, each time with other random shifts. That changes the given tables of Seebeck coefficients and conductivities by 4% or less, with a coefficient's size taken as at least 86 μV/K and at most 500. Any that it changes by over 5%, or doesn't give, is null, as is an axis's coefficient wherever its conductivity is. So is any mass or power factor that rests on one, or itself changes by over 10%, or whose best doping isn't settled.", "A Seebeck coefficient is also null where the Fermi level would lie over 0.5 eV beyond the gap, which wasn't calculated.", "The values without an axis are for grains of all orientations side by side. In so low a symmetry the axes are the conductivity's principal ones, which are found anew at each doping and temperature. It can conduct under 5% as well along the third as it does at best, so the coefficient there is of little use, and a few carriers of the other sign can set it."]}, "run_times": {"this_property": ["r²SCAN+SOC single point with band energies, 4 runs (12 atoms, 80 k-points): from 27 s (bands at 94 k-points) to 98 s (bands at 192 k-points) on 16 vCPUs, summing to 4.2 min.", "r²SCAN+SOC single point with band energies, 9 runs (12 atoms, 80 k-points): from 80 s to 4.2 min (both of those: bands at 238 k-points) on 16 vCPUs (Intel Xeon), summing to 24 min.", "BoltzTraP2, band interpolation and Boltzmann transport, 2 runs (12 atoms, 10 bands, 2,625 irreducible k-points): 2.2 min each on 16 vCPUs (AMD EPYC).", "BoltzTraP2, band interpolation and Boltzmann transport, 2 runs (12 atoms, 10 bands): 57 s (1,323 irreducible k-points) and 72 s (2,625 irreducible k-points) on 4 vCPUs (AMD EPYC).", "BoltzTraP2, band interpolation and search for valleys (12 atoms, 10 bands, 490 irreducible k-points): 12 s on 4 vCPUs (AMD EPYC).", "Together these used 8.9 vCPU-hours."]}}